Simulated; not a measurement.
{"material": "amorphous SiO₂/largely crystalline HfO₂ with an oxide layer of 75% Ti and 25% Dy", "family": "dipole layers between amorphous silica and largely crystalline hafnia", "design": {"dopant": "Dy", "codopant": "Ti", "share": 75}, "added_cations_1e14_per_cm2": {"Dy": 1.81, "Ti": 5.44}, "method": "Learned potentials made this structure. NEP89 quenched the two films, and PET-MAD relaxed them, and then, with every mass set to 25 u, melted the middle of the stack at 5000 K, held it at 3200 K for 4.5 ps, cooled it to 1400 K in 9 ps and then to 100 K, and relaxed it. r²SCAN in our DFT code at 500 eV (PAW, Γ point, dipole correction) then relaxed it for up to 12 steps, towards 0.12 eV/Å. Atoms tagged 0 stayed where the potentials put them, and those tagged 2 moved as one body. The undoped stacks' and crystalline oxides' values were calculated beforehand in our DFT code, with the same PAW files. A threshold shift is the vacuum step of a blank, which is the same stack with a layer of HfO₂, less this stack's. The learned potential is poor for open 4f shells, so it melted Y in place of Dy, and only the DFT relaxation tells the two apart. There Dy is trivalent, with its 4f electrons held in the core, so their levels are left out of the gap.", "check_against_measurements": "This method missed its check: for six elements, differences between mean shifts were 0.32 V off, where 0.25 was allowed and predicting no change gives 0.44. That supports a large change's direction, and not its size. The other quantities are unchecked. Measured with Dy alone, in other stacks: about −0.25 V from a 1 nm cap, of which an unknown share reached the interface (Van Elshocht et al., Journal of Vacuum Science and Technology B 27, 209, 2009). Measured with Ti alone, in other stacks: about +0.25 V for 1 nm of its oxide (Maeng et al., Applied Physics Letters 96, 082905, 2010).", "limits": "There is no silicon channel, gate metal or fixed charge, and the layer was put at the interface by hand. The potentials have no explicit long-range electrostatics. PET-MAD's energies favour large dipoles more than r²SCAN's do, so it probably exaggerates differences between layers. The slab's free faces can set its gap. The melt's height is fixed by an assumed volume for each oxide, which the added thickness mostly repeats.", "note": "This is one small glass. Its step scatters from glass to glass by 0.6 to 1.2 V, depending on the layer, so only the mean of many is a prediction. A state's shares are as our DFT code divides it among the atoms, and another division would give other shares.", "caution": "Some of these results are doubtful; see the notes after them.", "zero_of_the_shifts": "The blank only adds HfO₂ to HfO₂, which should shift nothing, yet its vacuum step lies 0.26 ± 0.05 V from that of the stack with no layer, for an unknown cause. So the zero of these shifts is unsure by about that much, and those from the blank were mostly more negative than the measured ones. This layer's mean shift is negative from the blank and positive from the stack with no layer, so the calculation doesn't show which way it moves a threshold.", "threshold_shift_of_all_cells_V": {"mean": -0.011, "standard_error": 0.064, "cells": 127, "mean_from_the_stack_with_no_layer": 0.257}, "r2SCAN": {"vacuum_step_hafnia_less_silica_eV": -2.033, "slab_gap_eV": 3.56, "highest_filled_state_shares": {"Si": 0.02, "O": 0.93, "Hf": 0.01, "Ti": 0.01, "Dy": 0.03}, "lowest_empty_state_shares": {"Si": 0.0, "O": 0.21, "Hf": 0.01, "Ti": 0.78, "Dy": 0.0}, "threshold_shift_V": 0.56, "largest_force_left_eV_per_angstrom": 0.084, "dopants": {"Dy": {"effective_coordination_number": 6.04, "oxygen_bond_angstrom": 2.288, "share_of_its_oxygens_on_Si": 0.23, "share_of_its_oxygens_on_Hf": 0.69}, "Ti": {"effective_coordination_number": 4.23, "oxygen_bond_angstrom": 1.878, "share_of_its_oxygens_on_Si": 0.14, "share_of_its_oxygens_on_Hf": 0.59}}, "Si_O_Si_bridges": 44, "oxygens_on_one_Si": 8, "O_O_bonds": 0}, "structure_from_the_learned_potentials": {"cell_angstrom": [10.5, 10.5, 29.0], "elements": "Si Si O O O O O Si O O Si O O O Si O O O Si O O Si Si O O O O Si O O O O Si O Si O Si O Si O O O O O Si O Si Si Si O O Si Si O O O O O O Si O O O O O Si O Si Si O Si O O O O Hf O Hf Hf Hf O O O O O O Hf Hf Hf O O O Hf Hf Hf O O O O O Hf O O O O Hf Hf O O Hf O Hf O O O Hf Hf O O O Hf Hf O O Hf O Hf Hf O Hf O Hf O O O O O O O O O O O O Ti O O O O Ti O O O Dy Dy O O Ti Ti O O Ti Ti O O O O", "tags": "00011101010000001100100100011011000111101101111110000000010110110001011022212212211211211212211211212222111122221212121212111122212211111111222211111111111111111111111", "positions_angstrom": [[7.484, 8.54, 6.231], [7.099, 0.85, 6.22], [1.597, 6.34, 5.889], [5.718, 0.506, 12.016], [5.619, 4.243, 12.271], [7.082, 7.878, 14.833], [4.735, 9.194, 8.898], [1.431, 8.094, 11.084], [6.748, 2.186, 5.353], [0.369, 0.747, 10.956], [2.865, 2.581, 6.356], [6.34, 3.605, 7.464], [8.898, 7.745, 6.278], [1.711, 3.65, 5.919], [1.023, 4.974, 6.53], [5.766, 0.5, 7.119], [4.763, 3.658, 14.763], [10.121, 3.117, 11.538], [5.43, 6.338, 5.995], [4.28, 2.982, 5.716], [6.948, 2.471, 10.858], [6.027, 9.98, 8.37], [9.657, 0.68, 8.05], [0.469, 5.447, 12.973], [5.428, 6.012, 7.61], [2.886, 7.628, 7.846], [1.308, 4.886, 8.132], [4.36, 3.813, 13.216], [1.562, 6.674, 10.307], [9.919, 5.189, 6.339], [6.678, 0.268, 9.573], [8.535, 5.097, 12.54], [6.574, 5.019, 8.247], [10.076, 2.051, 8.844], [5.82, 3.424, 5.923], [1.8, 2.874, 10.148], [6.95, 0.859, 11.031], [3.856, 2.376, 12.659], [5.37, 3.959, 16.228], [6.456, 7.503, 5.565], [3.654, 1.074, 10.407], [10.06, 5.214, 10.277], [7.07, 8.876, 7.779], [1.706, 8.041, 12.708], [5.911, 3.73, 10.773], [6.579, 4.865, 9.837], [9.939, 4.726, 11.86], [4.129, 0.928, 11.986], [9.715, 10.134, 10.71], [3.097, 2.569, 7.956], [2.08, 8.963, 5.76], [1.762, 10.338, 6.59], [2.645, 7.499, 6.241], [8.332, 1.097, 7.24], [2.472, 10.2, 8.034], [7.482, 9.965, 5.42], [10.321, 6.966, 8.289], [2.54, 8.934, 10.267], [4.007, 6.961, 5.552], [0.6, 5.894, 9.258], [3.428, 10.301, 12.917], [2.395, 1.121, 5.835], [9.393, 10.021, 9.129], [4.49, 3.438, 10.003], [0.201, 0.15, 6.92], [9.241, 6.435, 7.168], [7.943, 5.784, 7.859], [0.316, 2.264, 10.347], [3.154, 8.936, 8.768], [10.417, 8.724, 11.083], [3.265, 2.462, 9.584], [5.884, 4.93, 5.267], [5.528, 4.091, 21.716], [5.53, 7.592, 21.71], [8.055, 0.598, 21.911], [0.228, 7.686, 19.618], [8.052, 7.596, 21.908], [4.271, 0.591, 23.294], [5.358, 0.596, 19.56], [9.521, 4.094, 23.306], [2.801, 7.588, 21.901], [1.556, 7.589, 18.099], [9.584, 1.237, 17.634], [0.281, 0.604, 21.712], [9.187, 4.312, 18.443], [4.063, 5.759, 19.473], [4.273, 4.089, 23.299], [8.013, 2.496, 18.408], [2.875, 9.262, 18.357], [5.561, 2.343, 23.674], [6.637, 7.498, 17.876], [0.277, 4.092, 21.723], [9.521, 7.594, 23.295], [5.389, 7.441, 15.849], [0.265, 3.971, 19.609], [3.122, 2.337, 23.728], [1.516, 9.357, 20.042], [1.434, 0.246, 17.941], [0.313, 9.346, 23.657], [6.747, 2.292, 20.009], [1.69, 9.342, 22.189], [0.279, 7.59, 21.712], [2.805, 0.594, 21.903], [3.122, 9.339, 23.715], [9.5, 9.483, 19.578], [0.117, 0.683, 19.535], [5.307, 4.127, 19.588], [4.075, 7.614, 17.693], [8.372, 5.849, 23.727], [9.525, 0.595, 23.297], [5.532, 0.602, 21.714], [1.686, 2.342, 22.202], [8.598, 5.727, 16.262], [5.561, 9.342, 23.661], [1.464, 2.266, 19.94], [6.937, 5.844, 22.199], [2.198, 6.32, 14.007], [8.053, 4.095, 21.92], [1.039, 5.852, 20.085], [3.123, 5.844, 23.725], [5.342, 7.447, 19.553], [6.94, 9.346, 22.198], [9.396, 2.276, 19.909], [5.896, 5.493, 16.117], [7.945, 9.055, 18.389], [4.271, 2.377, 19.612], [4.27, 7.589, 23.289], [1.685, 5.839, 22.202], [8.374, 9.345, 23.726], [2.704, 5.856, 17.785], [0.312, 5.846, 23.673], [6.937, 2.345, 22.204], [4.202, 9.241, 19.821], [3.83, 7.78, 14.537], [6.685, 9.239, 20.035], [6.799, 4.227, 18.242], [6.592, 5.9, 20.121], [5.103, 9.433, 16.0], [9.024, 7.131, 18.73], [4.109, 0.433, 17.919], [8.374, 2.344, 23.733], [5.561, 5.843, 23.666], [0.313, 2.341, 23.676], [2.802, 4.09, 21.917], [8.191, 9.471, 14.891], [0.533, 7.372, 14.947], [8.687, 9.164, 16.577], [2.609, 5.761, 15.86], [1.316, 2.102, 16.064], [0.427, 0.693, 16.302], [7.061, 0.387, 14.961], [3.263, 4.975, 13.094], [8.356, 0.139, 11.494], [8.974, 6.378, 14.187], [2.761, 2.3, 17.849], [6.278, 2.594, 16.536], [9.252, 8.511, 13.551], [7.97, 5.759, 17.834], [3.608, 9.814, 14.688], [6.855, 0.47, 18.062], [10.024, 10.455, 14.788], [5.724, 0.747, 16.151], [0.487, 8.904, 14.084], [1.607, 4.208, 18.14], [4.209, 1.041, 15.246], [1.908, 9.783, 15.367], [4.22, 4.015, 17.437]]}, "structure_after_r2SCAN": {"cell_angstrom": [10.5, 10.5, 29.0], "elements": "Si Si O O O O O Si O O Si O O O Si O O O Si O O Si Si O O O O Si O O O O Si O Si O Si O Si O O O O O Si O Si Si Si O O Si Si O O O O O O Si O O O O O Si O Si Si O Si O O O O Hf O Hf Hf Hf O O O O O O Hf Hf Hf O O O Hf Hf Hf O O O O O Hf O O O O Hf Hf O O Hf O Hf O O O Hf Hf O O O Hf Hf O O Hf O Hf Hf O Hf O Hf O O O O O O O O O O O O Ti O O O O Ti O O O Dy Dy O O Ti Ti O O Ti Ti O O O O", "tags": "00011101010000001100100100011011000111101101111110000000010110110001011022212212211211211212211211212222111122221212121212111122212211111111222211111111111111111111111", "positions_angstrom": [[7.484, 8.54, 6.231], [7.099, 0.85, 6.22], [1.597, 6.34, 5.889], [5.7, 0.437, 11.922], [5.459, 4.074, 12.281], [6.766, 7.437, 14.55], [4.735, 9.194, 8.898], [1.4, 8.0, 11.032], [6.748, 2.186, 5.353], [0.431, 0.677, 10.909], [2.865, 2.581, 6.356], [6.34, 3.605, 7.464], [8.898, 7.745, 6.278], [1.711, 3.65, 5.919], [1.023, 4.974, 6.53], [5.766, 0.5, 7.119], [4.375, 3.378, 14.613], [10.05, 2.978, 11.454], [5.43, 6.338, 5.995], [4.28, 2.982, 5.716], [6.983, 2.455, 10.872], [6.027, 9.98, 8.37], [9.657, 0.68, 8.05], [0.184, 5.265, 12.813], [5.428, 6.012, 7.61], [2.886, 7.628, 7.846], [1.308, 4.886, 8.132], [4.107, 3.564, 13.046], [1.476, 6.568, 10.31], [9.919, 5.189, 6.339], [6.721, 0.278, 9.539], [8.273, 4.835, 12.267], [6.574, 5.019, 8.247], [10.076, 2.051, 8.844], [5.82, 3.424, 5.923], [1.835, 2.811, 10.161], [6.965, 0.845, 11.005], [3.674, 2.11, 12.496], [5.098, 3.546, 16.039], [6.456, 7.503, 5.565], [3.658, 0.924, 10.234], [9.943, 5.09, 10.131], [7.07, 8.876, 7.779], [1.639, 7.805, 12.628], [5.908, 3.68, 10.777], [6.527, 4.848, 9.843], [9.726, 4.552, 11.67], [4.089, 0.711, 11.813], [9.723, 10.125, 10.703], [3.097, 2.569, 7.956], [2.08, 8.963, 5.76], [1.762, 10.338, 6.59], [2.645, 7.499, 6.241], [8.332, 1.097, 7.24], [2.472, 10.2, 8.034], [7.482, 9.965, 5.42], [10.321, 6.966, 8.289], [2.492, 8.852, 10.237], [4.007, 6.961, 5.552], [0.538, 5.832, 9.224], [3.417, 9.97, 12.614], [2.395, 1.121, 5.835], [9.422, 9.996, 9.124], [4.518, 3.32, 9.994], [0.201, 0.15, 6.92], [9.241, 6.435, 7.168], [7.943, 5.784, 7.859], [0.356, 2.192, 10.31], [3.154, 8.936, 8.768], [10.415, 8.722, 11.18], [3.281, 2.385, 9.553], [5.884, 4.93, 5.267], [5.136, 3.572, 21.343], [5.138, 7.072, 21.336], [7.664, 0.079, 21.537], [-0.163, 7.192, 19.248], [7.661, 7.077, 21.534], [3.88, 0.072, 22.92], [4.99, 0.09, 19.206], [9.129, 3.574, 22.932], [2.41, 7.069, 21.527], [1.172, 7.116, 17.747], [9.258, 0.791, 17.28], [-0.111, 0.085, 21.339], [8.795, 3.82, 18.135], [3.682, 5.282, 19.192], [3.881, 3.57, 22.926], [7.669, 1.998, 18.083], [2.509, 8.769, 18.021], [5.17, 1.824, 23.3], [6.273, 7.06, 17.53], [-0.115, 3.572, 21.349], [9.13, 7.075, 22.921], [5.09, 6.996, 15.567], [-0.098, 3.459, 19.234], [2.73, 1.818, 23.355], [1.139, 8.86, 19.674], [1.092, -0.229, 17.564], [-0.079, 8.827, 23.283], [6.378, 1.774, 19.66], [1.298, 8.823, 21.816], [-0.112, 7.071, 21.338], [2.414, 0.075, 21.53], [2.731, 8.82, 23.341], [9.147, 8.996, 19.202], [-0.23, 0.185, 19.157], [4.922, 3.625, 19.236], [3.716, 7.127, 17.384], [7.98, 5.33, 23.354], [9.133, 0.076, 22.924], [5.14, 0.082, 21.341], [1.294, 1.822, 21.829], [8.351, 5.262, 15.994], [5.169, 8.823, 23.288], [1.11, 1.756, 19.569], [6.546, 5.325, 21.825], [1.921, 5.984, 13.812], [7.661, 3.576, 21.546], [0.7, 5.346, 19.682], [2.731, 5.325, 23.352], [4.969, 6.96, 19.203], [6.548, 8.827, 21.824], [9.035, 1.761, 19.572], [5.706, 5.059, 15.955], [7.587, 8.575, 18.033], [3.906, 1.868, 19.264], [3.878, 7.07, 22.915], [1.293, 5.32, 21.828], [7.982, 8.826, 23.352], [2.299, 5.378, 17.552], [-0.08, 5.327, 23.3], [6.546, 1.826, 21.831], [3.818, 8.74, 19.496], [3.554, 7.334, 14.295], [6.314, 8.742, 19.675], [6.423, 3.695, 17.904], [6.227, 5.398, 19.736], [4.784, 8.987, 15.695], [8.62, 6.644, 18.408], [3.746, -0.08, 17.591], [7.982, 1.825, 23.359], [5.169, 5.324, 23.292], [-0.078, 1.822, 23.303], [2.41, 3.571, 21.543], [7.866, 9.046, 14.57], [0.204, 7.087, 14.694], [8.394, 8.715, 16.247], [2.27, 5.324, 15.624], [0.992, 1.677, 15.706], [0.102, 0.269, 15.937], [6.721, -0.051, 14.625], [2.975, 4.675, 12.829], [8.372, 0.132, 11.482], [8.658, 6.034, 13.975], [2.437, 1.802, 17.476], [5.949, 2.125, 16.206], [8.881, 8.107, 13.235], [7.555, 5.274, 17.49], [3.32, 9.4, 14.361], [6.5, -0.027, 17.708], [9.669, 10.077, 14.434], [5.418, 0.293, 15.838], [0.14, 8.549, 13.734], [1.249, 3.679, 17.778], [3.87, 0.617, 14.986], [1.59, 9.439, 14.967], [3.905, 3.575, 17.201]]}, "notes_on_the_results": {"known_limit": "Where our DFT code holds a lanthanide's 4f shell in the core, it uses pslibrary's PAW files with an added f projector. That projector was set by agreement with VASP, so a repeat in VASP isn't wholly independent. "}, "run_times": ["melt and quench of 2 cells with the learned potential PET-MAD, 64 runs (167 atoms): 2,048 to 5,146 s each on 4 vCPUs (AMD EPYC, Intel Xeon).", "r²SCAN relaxation in our DFT code, 127 runs (167 atoms): 100 to 1,174 s each on 16 vCPUs (AMD EPYC, Intel Xeon).", "HSE06 single point in our DFT code, 4 runs (167 atoms): 507 to 1,115 s each on 16 vCPUs (AMD EPYC, Intel Xeon)."]}